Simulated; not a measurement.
{"formula": "SrTiSiO5", "space_group": "C2/c", "property": "point defect", "of": {"defect": "N on O's site", "site": ["O", "8f", 0.1892, 0.4262, 0.9047]}, "method": {"name": "r²SCAN supercell at one k-point, searched from several starting structures in PBEsol, corrected for its size, and set against HSE06's band edges", "program": "VASP 6.6.1, with our DFT code for the band edges and the permittivity, and pydefect 0.10.1 for the correction", "known_error": "Twenty-four acceptors' levels were 0.26 eV from measured ones on average, and mostly too deep; formation energies were 0.5 eV off for Schottky and Frenkel pairs, nearly all in halides, and a like calculation of neutral oxygen vacancies was 0.8 eV off."}, "notes": ["The remaining notes are on the crystal's structure and ground state.", "In a wide-gap oxide of Ti, V, Nb, Ta, Mo or W, the gap in r²SCAN is typically 0 to 15% below the measured edge of absorption, by our tests."], "structure": {"cell": {"a": 6.701, "b": 8.917, "c": 7.115, "beta": 113.64}, "sites": [["Sr", "4e", 0, 0.3314, 0.25], ["Ti", "4a", 0, 0, 0], ["Si", "4e", 0, 0.6858, 0.25], ["O", "4e", 0, 0.0611, 0.25], ["O", "8f", 0.0929, 0.2091, 0.6133], ["O", "8f", 0.1892, 0.4262, 0.9047]], "relaxed_in": "r²SCAN", "starting_structure": "a calculated one from the Alexandria database"}, "values": {"host_band_gap_eV": 4.52, "stable_charges": [3, 2, -1], "further_charges_may_be_stable": true, "transition_levels": [{"charges": "+3/+2", "above_valence_band_eV": 1.03, "below_conduction_band_eV": 3.49}, {"charges": "+2/-1", "above_valence_band_eV": 2.19, "below_conduction_band_eV": 2.33}], "formation_energy_with_fermi_level_at_valence_band_top_eV": {"+3": -3.02, "+2": -1.99, "+1": 0.24, "0": 2.48, "-1": 4.59}, "formation_energy_with_fermi_level_in_mid_gap_eV": 2.33, "growth_for_these_energies": {"favours_the_defect": "most", "chemical_potentials_from_elements_at_0_K_eV": {"N": -1.03, "O": -3.63}, "in_equilibrium_with": ["N₂ gas at 1000 K and 1 bar", "solid SrSiO₃ from the Materials Project", "solid Sr₄Ti₅Si₄O₂₂ from the Materials Project", "solid TiN from the Materials Project"]}, "unpaired_electrons": {"+3": 0, "+2": 1, "-1": 0}, "capture_of_a_carrier": {"charge_before": 0, "captures": "electron", "zero_phonon_line_eV": 2.41, "relaxation_energy_eV": 1.41, "mean_phonon_energy_meV": 65, "huang_rhys_factor": 21.6, "classical_barrier_to_nonradiative_capture_eV": 0.18, "emission_peak_if_radiative_eV": 1.0, "emission_width_at_300_K_eV": 0.77}}, "ground_state": {"method": "r²SCAN", "program": "our DFT code", "energy_above_hull_meV_per_atom": 4, "magnetic_order": "none"}, "notes_on_the_results": {"notes": ["Charges from +3 to −1 were calculated, in a supercell of 80 atoms whose images lie 10.0 Å apart. There, at one mean-value k-point, away from Γ, VASP relaxed 17 defect structures with PBEsol, and then, with r²SCAN, the best at each charge that the defect held. A relaxation stops, often at its first step in the second functional, once it is predicted to gain under 4 meV more in the first or 8 meV in the second, and that gain is counted. One that runs out of steps may have up to 50 meV left. The size correction (after Kumagai and Oba) uses a static permittivity of 15 to over 200 by axis. Of three sites it is on the one that is lowest at a charge of −1, by 0.01 and 0.33 eV in PBEsol. Its other charges were started only there, and on another site its levels may differ.", "Aligned by the mean electrostatic potential, HSE06's valence-band top lies 0.75 eV below r²SCAN's, and its conduction-band bottom 0.45 eV above r²SCAN's, whose gap is 3.31 eV with the supercell's settings. Unless it is said below, a deep level stays put while those edges move, so its depth changes by that edge's shift.", "The level (+2/−1) takes more than one electron at once, but there the charge +1 lies 0.03 eV higher and 0 lies 0.08 eV higher, so near that a negative U isn't shown.", "At a charge of −1, it has 1 Si at 1.69 Å, 1 Ti at 1.83 Å and 1 Sr at 2.56 Å, where O had 1 Si at 1.64 Å, 1 Ti at 2.02 Å and 1 Sr at 2.52 Å. At a charge of +2, with one unpaired electron and 86% of the atoms' spin on one N and one O, it has 1 O at 1.36 Å, 1 Si at 1.83 Å and 1 Ti at 2.11 Å, where O had 1 Si at 1.64 Å and 1 Ti at 2.02 Å, and lies 0.6 Å off the site, and one O atom has moved 0.9 Å towards the defect's site. At a charge of +3, it has 2 O at 1.44 to 1.48 Å, 1 Si at 1.79 Å and 1 Ti at 2.13 Å, where O had 1 Si at 1.64 Å and 1 Ti at 2.02 Å, and lies 0.7 Å off the site, and one O atom has moved 1.3 Å towards the defect's site.", "These energies put the crystal 4 meV per atom above its competing phases of other formulas, which is within the functional's error, so it is taken as level with them, which narrows the chemical potentials' range or fixes them.", "At a charge of 0 the defect can capture an electron from the conduction-band bottom, which frees 2.41 eV. The atoms then move, by 3.0 amu^½ Å in mass-weighted distance, and give 1.41 eV to phonons, so the emission peaks at 1.00 eV. Of that relaxation, 0.42 eV is the correction for the cell's size, mostly for the ions' polarisation beyond it. The motion and its forces are only those within the cell. By the forces that set off that motion, the phonons' mean energy is 65 meV, and so the Huang–Rhys factor is 22. That makes the band 0.71 eV wide at half its height in the cold, and 0.77 eV at 300 K. The two states' parabolas cross 0.18 eV up, which is the classical barrier to capture without light. Any error in HSE06's gap passes into these energies. This capture is at the level (0/−1), 2.11 eV above the valence-band top and 2.41 eV below the conduction-band bottom. That isn't among the levels above, since the state at a charge of 0 misses being stable by 0.08 eV where it comes nearest. In that state, with one unpaired electron and 68% of the atoms' spin on one N, it has 1 Si at 1.73 Å, 1 Ti at 1.98 Å and 1 Sr at 2.61 Å, where O had 1 Si at 1.64 Å, 1 Ti at 2.02 Å and 1 Sr at 2.52 Å. Stiff modes rule the phonons' mean energy, so the Huang–Rhys factor is a lower bound. The electron is taken from its band's edge, though by this method it first traps itself in this crystal, by 0.64 eV, which would lower the zero-phonon line by as much. In our tests in GaN, this method's emission peaks were 0.15 to 0.9 eV too low.", "N₂ and O₂ are taken as no richer than at 1000 K and 1 bar, and all else is at 0 K. With the Fermi level less than 1.01 eV above the valence-band top its energy is below zero, so it would form until it had pushed the Fermi level back.", "By this method, the last hole at a charge of +3 is bound hardly more deeply, if at all, than one that traps itself in the perfect crystal, which gains 0.89 eV with its self-interaction avoided. So it may belong or pass to the host, and that charge may not be stable. No charge more positive than +3 was calculated, though it may reach one, so a level may be missing, and the formation energy too high. Only the nearest neighbours are listed, so longer bonds may be left out. In such a compound of Ti, HSE06's gap may be too wide as well as too narrow, and the levels' depths err with it. The edges' error also passes into the formation energies of charged states, and of those with a shallow or localised carrier."]}, "run_times": {"this_property": ["Our DFT code, r²SCAN single point (16 atoms, 48 k-points): 9 s on 4 vCPUs (AMD EPYC).", "Our DFT code, HSE06 single point with band energies (16 atoms, 30 k-points, bands at 5 k-points): 71 s on 16 vCPUs (AMD EPYC).", "Our DFT code, r²SCAN single point with band energies (16 atoms, 120 k-points, bands at 4 k-points): 14 s on 4 vCPUs (AMD EPYC).", "Our DFT code, r²SCAN DFPT Γ-point phonons, permittivity and Born charges with their ground state (16 atoms, 48 k-points, further k-points of its own for the field's response): 31 s on 16 vCPUs (AMD EPYC).", "Our DFT code, r²SCAN DFPT Γ-point phonons with their ground state (16 atoms, 192 k-points): 63 s on 16 vCPUs (AMD EPYC).", "pydefect, finite-size charge corrections, 20 runs: 2 to 4 s each on 4 vCPUs (Intel Xeon), summing to 57 s.", "Its runs, timed or not, include those on the perfect crystal, and any on an element, but not those behind its hull of competing phases."]}}